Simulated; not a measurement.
{"formula": "BaMnO3", "space_group": "P6_3mc", "property": "the optical frequencies, with the atoms that move in each", "method": {"name": "lattice dynamics at Γ, starting from the crystal as relaxed in RPBE", "program": "our DFT code", "run_in": "RPBE", "as_run": ["Our DFT code calculated the vibrations at Γ by perturbation theory in RPBE, for the relaxed crystal, in its magnetic order and averaged over that order's domains."], "in_general": "The harmonic frequencies at the zone centre of the primitive cell are calculated in the ground state's own method and magnetic order, for a metal or an insulator. They leave out the longitudinal shift, anharmonicity and the rest of the zone, so they can't show that a crystal is stable. Against 15 or more crystals' measurements, r²SCAN's and HSE06's highest frequency was typically 2 or 3% off, more if soft. Our DFT code gives the force constants, or VASP the forces on displaced atoms, from which our own scripts take them. The scripts impose the crystal's symmetry and the acoustic sum rule, and find the modes."}, "notes": ["Our DFT code calculated the vibrations at Γ by perturbation theory in RPBE, for the relaxed crystal, in its magnetic order and averaged over that order's domains."], "structure": {"cell": {"a": 5.851, "c": 4.913}, "sites": [["Ba", "2b", "1/3", "2/3", 0], ["Mn", "2a", 0, 0, 0.1905], ["O", "6c", 0.1466, 0.8534, 0.4381]], "relaxed_in": "RPBE", "starting_structure": "a calculated one from the Materials Project"}, "values": {"lowest_optical_vibration_at_Γ_in_cm⁻¹": 52, "highest_vibration_at_Γ_without_the_longitudinal_shift_in_cm⁻¹": 630}, "notes_on_the_results": {"notes": ["Optical vibrations at Γ in cm⁻¹, each with the element that has the largest share of its kinetic energy: 52 (43% Ba), 73 (100% Ba), 78 (100% O), 95 (×2, 100% Ba), 103 (×2, 43% Ba), 222 (100% O), 225 (×2, 99% Mn), 307 (×2, 100% O), 333 (54% O), 365 (73% Mn), 366 (×2, 100% O), 368 (×2, 89% O), 383 (×2, 100% O), 493 (×2, 100% O), 519 (100% O), 559 (×2, 60% O), 594 (73% O), 630 (100% O). In a polar crystal these are the transverse frequencies.", "Each element's frequency in cm⁻¹, if one of its atoms moved in every primitive cell, all in step, with the other atoms held, as a root mean square over sites and directions: Ba 77, Mn 324 and O 404. The root mean square of all the frequencies at Γ, with the three acoustic ones as zero, is 346 cm⁻¹."]}, "run_times": {"this_calculation": ["Our DFT code, RPBE DFPT Γ-point phonons with their ground state (20 atoms, 48 k-points, spin-polarised): 5.0 min on 16 vCPUs (AMD EPYC)."]}}